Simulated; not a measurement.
{"formula": "SnNb2O6", "space_group": "C2/c", "property": "barrier to an ion's migration", "of": {"ion": "O", "charge": -2, "mechanism": "vacancy", "path": "the easiest"}, "method": {"name": "HSE06 in a supercell, on paths from nudged elastic bands in the learned potential PET-MAD", "program": "The DFT code, with UPET 0.3.1 and ASE 3.30 for the paths", "known_error": "In our tests on 21 barriers of charged defects in insulators, nearly all of them vacancies, HSE06 missed the measured one by 0.16 eV on average and was too low in 17, where r²SCAN missed by 0.13 eV."}, "notes": ["The barrier is the least energy, above the lowest form of one isolated vacancy, at which the hops that were found join into an endless path. The energy to make the vacancy, its binding to other defects, and zero-point motion are left out.", "The supercell has 108 atoms and repeats every 11.2 Å, with the crystal's lattice held. The vacancy is made by removing O²⁻, against a uniform background charge, so no polaron goes with it. The lattice is r²SCAN's, and HSE06's own could give another barrier. The potential has no notion of charge, so its own energies may be those of another charge.", "The potential's own values and the size corrections come from structures that the learned potential PET-MAD relaxed and DFT didn't. The potential was trained on r²SCAN, and has no notion of charge.", "Each energy has its own size correction, for the strain between the defect and its periodic copies, which the potential finds in a cell of 324 atoms.", "HSE06 samples the supercell's whole zone with one special k-point.", "An element's sites are numbered in the order in which the structure lists them.", "Fixed settings of the search for hops, unless a run says otherwise: BFGS relaxes the defect's forms to 0.015 eV/Å or for 150 steps, whichever comes first. A band starts with 5 to 9 images between its ends, and has springs of 1 eV/Å² and the improved tangent. FIRE moves it to 0.3 eV/Å or for 25 steps, and then, with its top image climbing and looser limits for the others, to 0.04 eV/Å or for 80 steps. A band that passes a resting place is split there. A top image that hasn't settled is then moved on its own, by BFGS. A hop is given up if its ends relax to other places, if over 0.12 eV/Å is left on its top image, or if an atom jumps over 2.2 Å between images. In a larger cell BFGS relaxes each form and saddle to 0.01 eV/Å or for 110 steps, with a saddle kept from moving along its band. Any band still running 120 minutes into the search is stopped, and so is any relaxation at 180 minutes.", "Fixed settings of DFT's correction of a hop: it takes up to 10 quasi-Newton steps, which start from the potential's force constants and move no atom over 0.2 Å. They end once the next is predicted to change the energy by under 0.02 eV, or 0.06 after the last that is allowed, and that change is added. A saddle whose first forces reach 0.15 eV/Å (rms) is also tested by a step off it, if any step is left. HSE06 takes its own such steps after the semilocal functional's, from that one's geometry and force constants wherever it has settled the cell.", "The values leave out spin–orbit coupling.", "The remaining notes are on the crystal's structure and ground state.", "The gap in r²SCAN is typically 20 to 30% too narrow, by our tests."], "caution": "Some of these results are doubtful; see the notes after them.", "values": {"barrier_eV": 0.8, "path_crosses_the_crystal": "along c", "hops_calculated_in_DFT": [{"between": "O1 and O2", "length_Å": 2.88, "saddle_above_the_lowest_form_eV": 0.68}, {"between": "O1 and O2", "length_Å": 2.73, "saddle_above_the_lowest_form_eV": 0.8}], "energy_above_the_lowest_form_eV": {"O1": 0.0, "O2": 0.19}, "neighbours_of_the_moving_ion": {"at_the_limiting_saddle": "1 Nb at 1.79 Å and 1 Sn at 2.49 Å", "nearest_other_atom_there": "O at 2.61 Å", "nearest_Nb_there_had_they_not_moved": "1.63 Å", "nearest_Nb_when_it_is_on_its_lattice_site": "2 at 1.84 to 2.06 Å"}, "size_correction_in_the_barrier_eV": 0.03, "by_the_learned_potential_alone": {"barrier_eV": 0.87, "energies_along_the_limiting_hop_without_size_correction_eV": [0.0, 0.48, 0.84, 0.77, 0.62, 0.35, 0.1], "limiting_hop_bows_by_Å": 0.2}}, "structure": {"cell": {"a": 17.168, "b": 4.892, "c": 5.586, "beta": 91.39}, "sites": [["Sn", "4e", 0, 0.2273, 0.25], ["Nb", "8f", 0.1699, 0.2407, 0.6749], ["O", "8f", 0.0729, 0.0804, 0.5929], ["O", "8f", 0.1435, 0.4602, 0.9269], ["O", "8f", 0.2191, 0.0609, 0.3508]], "relaxed_in": "r²SCAN", "starting_structure": "a measured one from the Crystallography Open Database"}, "ground_state": {"method": "r²SCAN", "program": "dft", "energy_above_hull_meV_per_atom": 0, "magnetic_order": "none"}, "notes_on_the_results": {"notes": ["As the potential relaxes it, without DFT, the vacancy is lowest at O1. It is 0.14 eV higher at O2 and 0.64 eV higher at O3.", "For comparison, r²SCAN by the DFT code puts the limiting saddle 0.85 eV above the same form of the vacancy, with the same correction for the cell's size, where HSE06 has 0.80.", "On the vacancy as r²SCAN had relaxed it, HSE06 found forces of 0.32 eV/Å (rms), and took 1 step, which moved atoms by up to 0.06 Å. On the saddle as r²SCAN had relaxed it, HSE06 found forces of 0.32 eV/Å (rms), and took 1 step, which moved atoms by up to 0.09 Å.", "HSE06's barrier was sought only for the easiest path. In the semilocal functional, the easiest path takes 0.85 eV, and joining hops into one network in all three directions takes 1.78 eV, by a calculation that rests partly on structures which only the potential relaxed.", "In the supercell the potential has 0.84 eV for the saddle that limits its own easiest path, and on the same structures, with no atom moved, a second potential, PET-OMat, has 0.71 eV.", "The search follows a limited number of forms and hops, and can miss a lower path. Of 22 candidate hops, 12 were followed to a saddle."]}, "run_times": {"this_property": ["HSE06 single point, 11 runs: from 34 s (18 atoms, 25 k-points) to 12 min (107 atoms, 1 k-point, charged cell) on 16 vCPUs, summing to 62 min.", "r²SCAN single point, 10 runs: from 5 s (18 atoms, 25 k-points) to 1.8 min (107 atoms, 1 k-point, charged cell) on 4 vCPUs (AMD EPYC), summing to 13 min.", "The learned potential PET-MAD, relaxations and nudged elastic bands for a vacancy's hops (107 atoms, at least 12 paths, minima and saddles relaxed again with 323 atoms): 18 min on 16 vCPUs (Intel Xeon).", "The learned potential PET-MAD, finite-difference Hessian to precondition DFT's steps, 4 runs (107 atoms): 1.8 min each on 4 vCPUs (Intel Xeon), summing to 7.2 min.", "Together these used 23 vCPU-hours."]}}